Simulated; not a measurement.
{"material": "amorphous In₅₇Ga₃₃Sn₁₀ oxide", "nominal_atomic_percent": {"Ga": 12.94, "In": 22.35, "O": 60.78, "Sn": 3.92}, "how_its_cells_were_made": "The learned potential PET-MAD-S 1.6 cooled 6 melts of about 101 atoms (starting temperature 3300 to 3600 K) at 73 to 78 K/ps, with its pressure corrected to DFT's, to 45% of their starting temperature, and then to 300 K in a few ps. VASP, in r²SCAN+rVV10 without spin, then relaxed each glass's atoms and volume at 0 K. Springs kept the hot anions from pairing. So fast a quench leaves more disorder than a real glass has, and the composition may really crystallise or unmix.", "cell": "Number 5 of 6. One cell's values scatter about the glass's.", "atoms_in_the_cell": {"Ga": 13, "In": 23, "O": 62, "Sn": 4}, "structure": {"method": "A learned potential's quench, last relaxed in r²SCAN+rVV10 by our DFT code.", "cubic_cell_side_angstrom": 11.073, "positions_angstrom": {"Ga": [[2.6, 0.68, 8.01], [10.32, 5.2, 0.5], [8.95, 2.35, 10.85], [3.43, 6.27, 10.81], [5.82, 5.49, 1.92], [4.51, 8.35, 5.39], [2.68, 6.98, 7.61], [8.05, 4.02, 8.17], [2.74, 6.85, 2.85], [2.15, 9.14, 0.67], [10.89, 3.47, 7.56], [5.13, 5.38, 6.48], [0.8, 4.46, 4.4]], "In": [[0.21, 0.23, 9.67], [6.06, 1.0, 8.43], [10.17, 8.38, 0.65], [7.83, 6.84, 5.97], [7.02, 6.81, 10.38], [1.36, 9.34, 6.4], [5.26, 4.03, 9.92], [4.54, 9.14, 8.96], [4.58, 9.97, 2.81], [6.53, 1.8, 2.34], [10.43, 6.66, 8.39], [6.89, 3.19, 5.52], [3.77, 0.78, 0.14], [2.75, 3.87, 7.16], [9.38, 1.47, 3.86], [0.79, 2.55, 2.08], [9.11, 0.96, 7.46], [7.91, 9.26, 8.74], [7.1, 10.37, 0.58], [8.78, 4.8, 2.99], [7.4, 10.47, 5.21], [1.15, 10.3, 3.42], [4.17, 0.76, 5.54]], "O": [[6.87, 5.9, 3.56], [4.01, 5.5, 2.67], [8.79, 7.65, 7.65], [10.98, 1.72, 7.97], [5.22, 5.97, 0.15], [2.59, 2.29, 1.04], [0.55, 9.62, 10.93], [9.77, 4.72, 8.35], [8.05, 2.31, 9.16], [2.71, 10.42, 1.96], [7.48, 6.35, 1.28], [5.65, 7.09, 6.02], [10.5, 3.52, 3.5], [2.71, 7.35, 1.02], [3.26, 4.49, 10.44], [8.25, 8.69, 10.86], [0.13, 8.97, 4.81], [1.29, 4.06, 8.69], [7.83, 3.02, 3.65], [6.26, 10.43, 9.76], [9.46, 6.2, 4.66], [3.33, 7.26, 9.28], [10.85, 1.98, 10.89], [4.65, 1.67, 3.66], [2.41, 10.65, 5.05], [5.97, 1.57, 6.36], [9.37, 0.28, 5.5], [0.8, 8.48, 2.25], [10.39, 6.67, 10.46], [6.16, 8.89, 1.91], [8.0, 1.19, 0.85], [0.92, 7.44, 7.4], [4.27, 10.96, 7.83], [5.06, 2.0, 10.0], [10.13, 6.16, 2.07], [4.72, 4.19, 7.89], [9.26, 8.6, 2.54], [5.36, 0.3, 1.41], [7.59, 0.32, 3.38], [7.36, 10.65, 7.28], [7.09, 4.98, 6.7], [3.38, 8.55, 6.85], [3.46, 9.85, 10.59], [0.83, 4.33, 0.78], [2.81, 1.9, 6.67], [2.12, 3.37, 3.65], [8.69, 2.92, 6.66], [3.22, 5.75, 6.4], [0.79, 4.16, 6.16], [11.04, 0.8, 2.81], [5.24, 10.04, 4.87], [9.42, 10.67, 9.07], [9.0, 3.94, 0.79], [1.36, 10.43, 8.1], [5.0, 4.09, 5.05], [6.21, 7.89, 8.84], [7.61, 8.47, 4.7], [7.14, 4.88, 9.56], [5.57, 3.62, 1.88], [3.68, 8.17, 3.73], [2.23, 1.35, 9.69], [1.28, 6.19, 3.84]], "Sn": [[10.7, 7.44, 3.61], [4.06, 3.57, 3.34], [7.48, 7.75, 2.83], [1.71, 3.2, 10.44]]}}, "density": {"method": "The volume that VASP's r²SCAN+rVV10 gave after the learned potential's quench.", "known_error": "It was 4% from the measured density (root mean square) in 45 oxide glasses and dense films.", "g_per_cm3": 6.13}, "thermal_conductivity": {"method": "Calculated by the harmonic theory of Allen and Feldman, in r²SCAN+rVV10 without spin, by our plane-wave PAW DFT code. That relaxed the cell's atoms again at its volume, to 0.003 eV/Å, and found its force constants by perturbation theory, at 500 eV and Γ. They were interpolated to 4×4×4 wavevectors, with the long-ranged forces of the Born charges. A mode's diffusivity sums its couplings to the others by the heat flux, and we gave that sum's delta function a Gaussian's standard deviation of 1 meV, which is four spacings of the lower half of the modes. The modes have Bose–Einstein statistics, and the structure is frozen at every temperature. Anharmonicity, the long free paths of sound waves, any electrons' heat and a film's interfaces are left out.", "known_error": "It usually reads low, and it failed its check on films. For about 55 bulk oxide glasses at room temperature, it gave a median 0.8 of the measured value, and 0.65 to 1.1 for eight in ten. About a quarter of those were measured as diffusivities, which we multiplied by our own heat capacities. For 19 oxide and nitride films the median was 0.8 too, but that range was 0.5 to 1.6, and it predicted the changes between one laboratory's films no better than assuming none. In–Zn and In–Ga–Zn oxides read 0.45 to 0.75, and no oxide of Hf or Zr could be checked. Other temperatures are nearly unchecked, and the cold values can be much lower still, as Si₃N₄'s was at 100 K.", "at_300_k_w_per_m_k": 0.724, "along_x_y_and_z_at_300_k_w_per_m_k": [0.734, 0.744, 0.693], "by_temperature_w_per_m_k": {"100 K": 0.418, "150 K": 0.542, "200 K": 0.626, "250 K": 0.684, "300 K": 0.724, "400 K": 0.772, "500 K": 0.799, "600 K": 0.815}}, "dielectric_response": {"method": "Perturbation theory in r²SCAN+rVV10 by our DFT code, on a shifted 2×2×2 mesh, with the ions' part from the harmonic modes at Γ. One soft mode can dominate that part in a cell.", "known_error": "These weren't themselves checked against measurements. In 356 oxide cells both constants were a median 2% above those of a method in VASP, whose static constant erred by about 25% against measured oxides. That one was 1.6 to 1.8 times too high for five of nine films with much La or Zr, and only 0.4 to 0.6 of the four highest measured constants, those of Nb₂O₅, SrTa₂O₆, LaLuO₃ and a bismuth borate.", "electronic_dielectric_constant": 4.05, "static_dielectric_constant": 12.1, "mean_born_charges_e": {"Ga": 2.93, "In": 3.22, "O": -2.06, "Sn": 3.88}}, "run_times": ["r²SCAN+rVV10 relaxation, perturbation theory with a field and Allen–Feldman sums in our DFT code (102 atoms): 940 s on 16 vCPUs (AMD EPYC)."]}